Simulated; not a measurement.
{"material": "amorphous Sc₀.₈Al₀.₂O₁.₅ on 4H-SiC", "family": "amorphous insulators on GaN and silicon carbide", "design": {"channel": "4H-SiC", "host": "Sc", "guest": "Al", "share": 0.2, "nitrogen": 0}, "what": "one cell of amorphous Sc₀.₈Al₀.₂O₁.₅", "formula": "Al9Sc35O66", "method": "Quenched from the melt with the learned potential PET-MAD, which also gave the vibrations, and relaxed with its cell in r²SCAN (our DFT code). The gap with vibrations is from one snapshot, so its difference from the gap at rest is noisy. A gap is at Γ. It passes over one filled level for every 20 anions, and up to as many empty ones that are spread over fewer than ten atoms. Our DFT code is version 0.2.0, and VASP is version 6.6.1, in our patched build r10. PET-MAD gives forces in two ways, as the gradient of its energy and by a quicker direct prediction, which needn't agree with it. This cell was quenched with the gradient, and the glasses in the method's own check against measurements with the direct forces. The optical permittivity is from r²SCAN in VASP.", "check_against_measurements": {"summary": "Barriers for holes were compared with 18 photoemission values from three groups, mostly of simple oxides on GaN. A change of insulator within one group's values was 0.63 eV off, against 1.03 eV for predicting no change, but among the metal oxides alone it was hardly better than predicting no change. Barriers for electrons failed the same check (1.6 eV off, no better than no change), and oxynitrides, the interface's own dipole and the other properties are unchecked.", "properties": {"barrier for holes": {"bar": "missed, with an error in a change of 0.63 eV, where 0.5 was allowed and predicting no change gives 1.03", "least_change_taken_as_resolved": "0.65 eV"}}, "failed": {"barrier for electrons": "an error in a change of 1.63 eV, against a bar of 0.50 and 1.60 for predicting no change"}}, "known_limit": "Against 12 measured cases on GaN and SiC, ten of this method's conduction edges were within about 0.8 eV, as often high as low. MgO's was about 3 eV too low, and that of an oxide of Al and Ti 1.5 eV too high. So a change in the barrier for electrons between insulators was no better than predicting none.", "caveats": ["By our own rule, a cell is partly crystallised if its cations' strongest Bragg peak is over half a perfect crystal's. Glassy ones have 0.15 to 0.4 of it, and some lie between.", "The hybrid's gaps of these glasses can miss those of real films by about 2 eV either way. Silica's is 9.9 eV against a measured 8.9 (Afanas'ev and Stesmans, 2000), and MgO's barriers on GaN are 2.3 eV for holes and 0.1 for electrons, against a measured 1.2 and 2.8 (Supardan and colleagues, 2019)."], "quench_ps": 14.4, "partly_crystallised": false, "density_g_cm3": 3.42, "optical_permittivity_zz": 3.78, "gap_ev": {"r2scan": 4.371, "hse06": 5.598, "dielectric_dependent_pbe0": 6.51, "dielectric_dependent_pbe0_with_vibrations": 6.082}, "cations": {"Al": {"anions_around": 4.222, "median_bond_angstrom": 1.778}, "Sc": {"anions_around": 5.857, "median_bond_angstrom": 2.104}}, "largest_force_left_ev_angstrom": 0.014, "structure_from_learned_potential": {"lattice_angstrom": [[11.188, 0.0, 0.0], [0.0, 11.188, 0.0], [0.0, 0.0, 11.188]], "sites_fractional": [["O", 0.2801, 0.4907, 0.3145], ["O", 0.9132, 0.7983, 0.3963], ["O", 0.6372, 0.3607, 0.0139], ["Sc", 0.4745, 0.2998, 0.0352], ["O", 0.072, 0.0175, 0.7787], ["Al", 0.803, 0.0397, 0.6169], ["O", 0.3548, 0.9387, 0.2945], ["O", 0.7815, 0.2096, 0.1739], ["O", 0.9066, 0.7141, 0.6725], ["Sc", 0.9143, 0.8538, 0.0212], ["O", 0.9429, 0.9633, 0.583], ["Al", 0.9952, 0.7329, 0.2698], ["O", 0.9968, 0.085, 0.3721], ["O", 0.0382, 0.7736, 0.9119], ["Sc", 0.9514, 0.467, 0.3628], ["O", 0.4608, 0.7349, 0.6754], ["Al", 0.3414, 0.2542, 0.7479], ["Sc", 0.8257, 0.1519, 0.3468], ["Sc", 0.757, 0.4857, 0.9596], ["Sc", 0.3388, 0.0944, 0.5407], ["Sc", 0.8548, 0.3171, 0.7201], ["O", 0.147, 0.7664, 0.4903], ["O", 0.6526, 0.606, 0.577], ["Sc", 0.6747, 0.3647, 0.1989], ["O", 0.0955, 0.378, 0.0559], ["O", 0.4527, 0.2315, 0.6341], ["O", 0.6689, 0.7949, 0.3861], ["O", 0.2786, 0.8902, 0.001], ["O", 0.7312, 0.8739, 0.033], ["O", 0.8721, 0.1412, 0.7159], ["O", 0.9942, 0.3057, 0.285], ["Sc", 0.2201, 0.2347, 0.0764], ["O", 0.5152, 0.2617, 0.2101], ["O", 0.8715, 0.7684, 0.1806], ["O", 0.6606, 0.4973, 0.8114], ["O", 0.334, 0.4008, 0.0914], ["Sc", 0.7152, 0.4481, 0.5027], ["Sc", 0.7893, 0.708, 0.5204], ["Sc", 0.4298, 0.3903, 0.3135], ["O", 0.5488, 0.009, 0.1563], ["Sc", 0.2728, 0.831, 0.1718], ["O", 0.3622, 0.6173, 0.8814], ["O", 0.1077, 0.8403, 0.2519], ["O", 0.2526, 0.1332, 0.7069], ["O", 0.5878, 0.6219, 0.001], ["Sc", 0.5843, 0.2288, 0.5008], ["O", 0.6871, 0.3186, 0.6378], ["Sc", 0.5625, 0.3604, 0.7577], ["Sc", 0.2365, 0.0058, 0.8508], ["O", 0.3888, 0.7031, 0.4383], ["O", 0.0537, 0.5881, 0.2709], ["O", 0.1331, 0.5649, 0.8321], ["O", 0.8213, 0.6635, 0.9478], ["Sc", 0.2916, 0.801, 0.5921], ["Al", 0.6869, 0.7378, 0.9788], ["O", 0.8302, 0.4452, 0.1328], ["Sc", 0.486, 0.8193, 0.3434], ["Sc", 0.9252, 0.3013, 0.1053], ["Al", 0.79, 0.8443, 0.2992], ["O", 0.9102, 0.27, 0.9267], ["O", 0.3749, 0.1377, 0.0534], ["O", 0.4221, 0.9391, 0.5558], ["Sc", 0.0604, 0.9175, 0.4268], ["Sc", 0.4781, 0.0024, 0.9892], ["O", 0.9145, 0.0306, 0.0512], ["Sc", 0.2079, 0.6043, 0.4433], ["O", 0.2776, 0.5938, 0.6109], ["O", 0.4422, 0.7475, 0.1867], ["O", 0.2419, 0.6557, 0.0928], ["Sc", 0.9585, 0.1009, 0.894], ["Sc", 0.2162, 0.7268, 0.9141], ["O", 0.0422, 0.2974, 0.7066], ["O", 0.4497, 0.4902, 0.7136], ["Al", 0.0543, 0.3615, 0.5646], ["O", 0.4465, 0.2712, 0.8627], ["O", 0.9068, 0.4633, 0.8291], ["O", 0.4164, 0.9839, 0.8199], ["Sc", 0.4711, 0.5858, 0.5535], ["Al", 0.7153, 0.9396, 0.8531], ["Sc", 0.4163, 0.1013, 0.2413], ["Al", 0.0997, 0.201, 0.3459], ["Sc", 0.0074, 0.8607, 0.7274], ["Sc", 0.4402, 0.5944, 0.1014], ["O", 0.2477, 0.3762, 0.7785], ["O", 0.0807, 0.4914, 0.4885], ["O", 0.6173, 0.8053, 0.8499], ["Sc", 0.9535, 0.6313, 0.8227], ["Sc", 0.7248, 0.0484, 0.1068], ["O", 0.7777, 0.9952, 0.2721], ["O", 0.139, 0.1518, 0.946], ["Sc", 0.5314, 0.6304, 0.8116], ["O", 0.1821, 0.0035, 0.5275], ["O", 0.4378, 0.171, 0.4085], ["O", 0.1358, 0.2454, 0.4949], ["O", 0.6419, 0.0573, 0.9318], ["Al", 0.2891, 0.5284, 0.7593], ["Sc", 0.5178, 0.9012, 0.7018], ["O", 0.5354, 0.4954, 0.2181], ["O", 0.8957, 0.3697, 0.5407], ["O", 0.2212, 0.183, 0.2475], ["Sc", 0.0791, 0.3824, 0.8662], ["O", 0.5214, 0.4237, 0.468], ["O", 0.2084, 0.8312, 0.7537], ["Sc", 0.0743, 0.1134, 0.6293], ["Sc", 0.1855, 0.5035, 0.1611], ["O", 0.8712, 0.9241, 0.8455], ["O", 0.7125, 0.3144, 0.3758], ["O", 0.7288, 0.1078, 0.4963], ["O", 0.6891, 0.9622, 0.6935], ["O", 0.8189, 0.5682, 0.4145]]}, "structure_after_r2scan": {"lattice_angstrom": [[11.099, 0.319, -0.092], [0.319, 11.481, -0.129], [-0.092, -0.129, 10.955]], "sites_fractional": [["O", 0.2715, 0.508, 0.3223], ["O", 0.9058, 0.8004, 0.4038], ["O", 0.6105, 0.3833, 0.9971], ["Sc", 0.45, 0.3175, 0.0313], ["O", 0.0799, 0.0198, 0.8013], ["Al", 0.8085, 0.0426, 0.6155], ["O", 0.3578, 0.9505, 0.2916], ["O", 0.7725, 0.2082, 0.1637], ["O", 0.9096, 0.7162, 0.6721], ["Sc", 0.9277, 0.8627, 0.022], ["O", 0.9534, 0.9662, 0.5883], ["Al", 0.9877, 0.7387, 0.2738], ["O", 0.9954, 0.0739, 0.3659], ["O", 0.0404, 0.7659, 0.9063], ["Sc", 0.937, 0.4645, 0.3289], ["O", 0.4521, 0.729, 0.6829], ["Al", 0.3549, 0.2393, 0.7499], ["Sc", 0.8225, 0.1549, 0.3422], ["Sc", 0.7784, 0.4783, 0.9626], ["Sc", 0.3482, 0.0862, 0.5255], ["Sc", 0.8553, 0.3208, 0.727], ["O", 0.1341, 0.763, 0.5154], ["O", 0.6454, 0.6062, 0.5762], ["Sc", 0.6654, 0.3618, 0.1919], ["O", 0.0766, 0.4064, 0.0664], ["O", 0.4419, 0.2164, 0.6191], ["O", 0.665, 0.8016, 0.3931], ["O", 0.2519, 0.8844, 0.0037], ["O", 0.7411, 0.8775, 0.0116], ["O", 0.8822, 0.1454, 0.7107], ["O", 0.9834, 0.2879, 0.2817], ["Sc", 0.1999, 0.2511, 0.0911], ["O", 0.5039, 0.2689, 0.1974], ["O", 0.8663, 0.7843, 0.1799], ["O", 0.6865, 0.501, 0.8095], ["O", 0.31, 0.3995, 0.1077], ["Sc", 0.7131, 0.4448, 0.5062], ["Sc", 0.785, 0.7013, 0.5213], ["Sc", 0.4182, 0.403, 0.3045], ["O", 0.5452, 0.0354, 0.1134], ["Sc", 0.2713, 0.836, 0.1774], ["O", 0.3745, 0.6094, 0.8939], ["O", 0.1055, 0.8329, 0.2617], ["O", 0.2626, 0.1232, 0.7204], ["O", 0.5953, 0.6434, 0.0016], ["Sc", 0.5803, 0.2336, 0.4998], ["O", 0.6804, 0.3191, 0.6456], ["Sc", 0.587, 0.3622, 0.7941], ["Sc", 0.2521, 0.9788, 0.8503], ["O", 0.378, 0.7066, 0.4495], ["O", 0.0376, 0.5937, 0.2689], ["O", 0.1475, 0.5592, 0.8361], ["O", 0.8364, 0.6494, 0.9565], ["Sc", 0.2918, 0.8124, 0.5861], ["Al", 0.7048, 0.7375, 0.9719], ["O", 0.8258, 0.4356, 0.1472], ["Sc", 0.4787, 0.8242, 0.3659], ["Sc", 0.9227, 0.2846, 0.0929], ["Al", 0.7816, 0.8541, 0.306], ["O", 0.8438, 0.2836, 0.9206], ["O", 0.3487, 0.1596, 0.0339], ["O", 0.4354, 0.9267, 0.5427], ["Sc", 0.0569, 0.9152, 0.436], ["Sc", 0.5028, 0.0731, 0.9412], ["O", 0.9162, 0.0335, 0.0542], ["Sc", 0.1868, 0.5951, 0.463], ["O", 0.2792, 0.5631, 0.6168], ["O", 0.4418, 0.754, 0.2006], ["O", 0.2476, 0.6643, 0.0965], ["Sc", 0.9367, 0.1051, 0.8906], ["Sc", 0.2197, 0.7204, 0.9171], ["O", 0.0524, 0.2976, 0.7095], ["O", 0.4658, 0.4811, 0.7281], ["Al", 0.0452, 0.3521, 0.5581], ["O", 0.4763, 0.2355, 0.8594], ["O", 0.9276, 0.4611, 0.8322], ["O", 0.4367, 0.964, 0.8198], ["Sc", 0.4615, 0.5777, 0.5571], ["Al", 0.7294, 0.929, 0.8427], ["Sc", 0.4129, 0.1034, 0.2234], ["Al", 0.0925, 0.1867, 0.3459], ["Sc", 0.0185, 0.857, 0.7266], ["Sc", 0.4478, 0.6149, 0.098], ["O", 0.2745, 0.365, 0.8089], ["O", 0.0703, 0.4714, 0.4721], ["O", 0.6486, 0.7896, 0.825], ["Sc", 0.9597, 0.6279, 0.8207], ["Sc", 0.7267, 0.0483, 0.0987], ["O", 0.7631, 0.9996, 0.2723], ["O", 0.07, 0.2058, 0.9749], ["Sc", 0.5443, 0.628, 0.8121], ["O", 0.1937, 0.9881, 0.5358], ["O", 0.453, 0.153, 0.397], ["O", 0.1293, 0.2277, 0.4979], ["O", 0.6788, 0.0667, 0.9077], ["Al", 0.3034, 0.5143, 0.7723], ["Sc", 0.5349, 0.8793, 0.6917], ["O", 0.525, 0.4972, 0.2116], ["O", 0.8861, 0.3666, 0.5485], ["O", 0.2202, 0.1797, 0.2533], ["Sc", 0.0931, 0.3864, 0.8721], ["O", 0.513, 0.4207, 0.4656], ["O", 0.216, 0.8284, 0.7579], ["Sc", 0.086, 0.1126, 0.6467], ["Sc", 0.1788, 0.5234, 0.1619], ["O", 0.8859, 0.9265, 0.8407], ["O", 0.7078, 0.3162, 0.3708], ["O", 0.7342, 0.1166, 0.4962], ["O", 0.6999, 0.9557, 0.6804], ["O", 0.8141, 0.5604, 0.415]]}, "run_times": ["r²SCAN and HSE06 on the channel's crystal in our DFT code (8 atoms): 8 s on 16 vCPUs (Intel Xeon).", "melt and quench of the insulator on the channel with PET-MAD, 10 runs (280 atoms): 595 to 3,584 s each on 16 vCPUs (AMD EPYC, Intel Xeon).", "r²SCAN relaxation of the stack in our DFT code, 10 runs (376 atoms): 177 to 753 s each on 16 vCPUs (AMD EPYC, Intel Xeon).", "melt, quench and vibrations of the glass with PET-MAD, on its energy's gradient, 6 runs (110 atoms): 2,398 to 2,670 s each on 4 vCPUs (Intel Xeon).", "r²SCAN relaxation of the glass in our DFT code, 6 runs (110 atoms): 68 to 309 s each on 16 vCPUs (AMD EPYC, Intel Xeon).", "levels of the glass in our DFT code, once with HSE06 and twice with dielectric-dependent PBE0, 6 runs (110 atoms): 219 to 771 s each on 16 vCPUs (AMD EPYC, Intel Xeon)."]}